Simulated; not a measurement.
{"formula": "Mg2In6Sn", "space_group": "P-1", "property": "Mössbauer parameters", "of": {"nucleus": "119Sn"}, "method": {"name": "r²SCAN", "program": "dft", "known_error": "In our tests its isomer shifts missed 27 measured ones by 0.12 mm/s on average, and its splittings were typically a quarter off, and too large for tin(II)."}, "notes": ["The parameters are for atoms at rest. Velocities are for the γ ray of 23.87 keV. The splitting has the sign of eQVzz, for the excited level's tabulated quadrupole moment Q of −132 mb (Stone, IAEA, INDC(NDS)-0833, 2021).", "The isomer shift is against CaSnO₃ or SnO₂, from the density at the nucleus by a straight line that is fitted to the measured shifts of 27 sites. How well it ranks similar crystals hasn't been tested.", "Spin–orbit coupling is left out, which can move the gradients at and beside In and Sn. In our tests it moved some heavy elements' by next to nothing, and Bi's in Bi₂Se₃ by over half."], "values": {"sites": {"Sn": {"isomer_shift_mm_per_s": 2.58, "quadrupole_splitting_mm_per_s": 1.09, "Vzz_1e21_V_per_m2": -12.7, "asymmetry": 0.47, "Vzz_axis": "towards a neighbouring Mg"}}}, "structure": {"cell": {"a": 4.689, "b": 7.23, "c": 7.065, "alpha": 97.6, "beta": 101.63, "gamma": 100.44}, "sites": [["Mg", "2i", 0.3199, 0.6722, 0.0031], ["In", "2i", 0.1022, 0.2985, 0.6824], ["In", "2i", 0.2961, 0.402, 0.3024], ["In", "2i", 0.3722, 0.9346, 0.6701], ["Sn", "1a", 0, 0, 0]], "relaxed_in": "r²SCAN", "starting_structure": "a calculated one from the Alexandria database"}, "ground_state": {"method": "r²SCAN", "program": "dft", "energy_above_hull_meV_per_atom": 40, "magnetic_order": "none"}, "notes_on_the_results": {"notes": ["By Löwdin's projections, Sn's valence shell holds 1.56 s and 2.71 p electrons, of which the p orbital along the axis of Vzz holds 1.08 electrons, and the two across it 0.82 each on average. These counts move charge from anions to cations, so they compare only between sites with like neighbours, and to about 0.03 electron. In our tests such counts followed large changes of a gradient, but not always those of about 10%. In a few test crystals an s electron was worth about +3.6 mm/s of shift, and a p electron −0.4."]}, "run_times": {"this_property": ["r²SCAN single point with electric field gradients, 2 runs (9 atoms): 34 s (896 k-points) and 68 s (2,052 k-points) on 16 vCPUs (AMD EPYC).", "r²SCAN single point (9 atoms, 396 k-points): 20 s on 16 vCPUs (AMD EPYC).", "Together these used 33 vCPU-minutes."]}}